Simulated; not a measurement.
{"material": "amorphous Al₁O₀.₆N₀.₆ on monolayer MoTe₂", "family": "amorphous insulators on monolayer channels", "design": {"channel": "MoTe2", "host": "Al", "guest": "Al", "share": 0.5, "nitrogen": 0.5}, "what": "one periodic stack of amorphous Al₁O₀.₆N₀.₆ and monolayer MoTe₂, with two interfaces", "formula": "Al84Mo12H8N52O52Te24", "method": "A stack is periodic, with one perfect trigonal prismatic sheet of 12 formula units between the two faces of a film of the insulator. The film was melted and quenched alone by the learned potential PET-MAD, with every mass set to 25 u, and four hydrogens on each face, which extra anions balance (two H₂O in an oxide). Restraints kept it within 21 Å, the anions apart, and each hydrogen on an anion near its face. That potential, with D3's dispersion, laid the sheet on the film and set the stack's height. Then r²SCAN+rVV10 relaxed its atoms for up to about eight steps at Γ, and r²SCAN at one other k-point lined up the sheet and the film's middle by the potentials at their atoms. The insulator's edges are medians over 6 cells of the glass alone, which PET-MAD quenched and r²SCAN relaxed. They are from PBE0 with 1/ε∞ of exact exchange, in one snapshot of PET-MAD's zero-point and 300 K vibrations. The sheet is cut from the 2H crystal, as r²SCAN+rVV10 relaxes that. Its edges are the free sheet's in HSE06, each moved as spin–orbit coupling moves r²SCAN's. The code is our DFT code, but for the crystal, the spin–orbit shifts and the glass's ε∞, which are VASP's.", "check_against_measurements": {"summary": "This method failed its check, against 20 barriers for holes by photoemission on MoS₂ and WS₂ of one or more layers. A change of insulator was 1.31 eV off (root mean square), where 0.5 was allowed and predicting no change gives 1.28. The values were 1.0 eV off, and the worst, one each of TiO₂ and ZnO, 2.5 eV. Three changes of channel on silica were 0.95 eV off, against 0.57. Six conduction edges by internal photoemission were from 0.4 eV too low to 1.4 eV too high. These figures are from before hydrogen was tethered to the anions in the melt. The channel's gap, which the barrier for electrons subtracts, is unchecked, as are the density, the permittivity and the bonds.", "properties": {}}, "caveats": ["The barriers rest on the dipoles of the film's faces, which the potential and the assumed amount of hydrogen set, and the standard errors leave that out. The potential feels no long-range field, and nothing keeps a film unpolarised. So a stack's barriers are for the film's middle, between faces whose own can differ by 2 eV. An insulator that is grown on a sheet may meet it quite differently, and its screening of the sheet's gap isn't included.", "A stack has a gap if r²SCAN gives it over 0.3 eV at its one k-point. The others are averaged in, and the mean is unsound if they are the majority.", "By our own rule, a cell is partly crystallised if its cations' strongest Bragg peak is over half a perfect crystal's. Glassy ones have 0.15 to 0.4 of it, and some lie between.", "The hybrid's gaps of these glasses can miss those of real films by about 2 eV either way. Silica's is 9.9 eV against a measured 8.9 (Afanas'ev and Stesmans, 2000).", "The quick quench leaves defects in some films, such as molecules of water, or silicon with under four anions."], "this_stack": {"electron_barrier_ev": 1.469, "hole_barrier_ev": 1.854, "r2scan_gap_at_one_k_point_ev": 1.213}, "mean_of_all_stacks": {"electron_barrier_ev": 1.166, "hole_barrier_ev": 2.157, "percent_with_a_gap": 100.0}, "partly_crystallised": false, "strongest_bragg_peak_of_the_cations": 0.182, "closest_pair_across_without_hydrogen": {"atoms": "Te–N", "angstrom": 2.99}, "hydrogens_on_no_anion": 0, "oxygens_with_two_or_more_hydrogens": 0, "quench_ps": 14.7, "structure_from_learned_potential": {"lattice_angstrom": [[12.271, 0.0, 0.0], [-6.135, 10.627, 0.0], [0.0, 0.0, 26.969]], "sites_fractional": [["Mo", 0.1398, 0.6688, 0.0557], ["Te", 0.8042, 0.3347, 0.9895], ["Te", 0.8054, 0.3367, 0.1234], ["Mo", 0.3037, 0.0026, 0.0578], ["Te", 0.9703, 0.6687, 0.9899], ["Te", 0.9732, 0.6705, 0.1198], ["Mo", 0.1385, 0.1699, 0.0582], ["Te", 0.8011, 0.8363, 0.9914], ["Te", 0.8046, 0.8364, 0.1242], ["Mo", 0.3027, 0.5028, 0.0567], ["Te", 0.9722, 0.169, 0.991], ["Te", 0.9719, 0.171, 0.1242], ["Mo", 0.4712, 0.8368, 0.0573], ["Te", 0.135, 0.5007, 0.989], ["Te", 0.1379, 0.5035, 0.1235], ["Mo", 0.4724, 0.3383, 0.058], ["Te", 0.1369, 0.003, 0.9913], ["Te", 0.1367, 0.0019, 0.1243], ["Mo", 0.6375, 0.6692, 0.0578], ["Te", 0.3047, 0.3353, 0.9911], ["Te", 0.3053, 0.3382, 0.124], ["Mo", 0.8054, 0.0037, 0.0581], ["Te", 0.4707, 0.6698, 0.9909], ["Te", 0.4698, 0.6689, 0.1235], ["Mo", 0.6388, 0.1701, 0.0573], ["Te", 0.3057, 0.838, 0.9898], ["Te", 0.3038, 0.835, 0.1235], ["Mo", 0.8035, 0.5008, 0.0563], ["Te", 0.4706, 0.1714, 0.9919], ["Te", 0.4715, 0.1699, 0.1239], ["Mo", 0.9699, 0.8374, 0.0566], ["Te", 0.6374, 0.503, 0.9903], ["Te", 0.64, 0.5039, 0.1242], ["Mo", 0.9715, 0.3368, 0.0569], ["Te", 0.6395, 0.0028, 0.9911], ["Te", 0.6378, 0.0032, 0.1239], ["N", 0.7492, 0.3209, 0.8428], ["Al", 0.1819, 0.9171, 0.7599], ["O", 0.4658, 0.8254, 0.8273], ["Al", 0.18, 0.7566, 0.5219], ["Al", 0.4168, 0.309, 0.3556], ["N", 0.6734, 0.7466, 0.33], ["O", 0.1261, 0.3006, 0.3092], ["N", 0.9228, 0.225, 0.3784], ["N", 0.4404, 0.9858, 0.4205], ["Al", 0.4988, 0.2383, 0.7467], ["Al", 0.1939, 0.8125, 0.6276], ["N", 0.3265, 0.6372, 0.6743], ["N", 0.4451, 0.1895, 0.81], ["O", 0.7238, 0.7574, 0.6923], ["Al", 0.3682, 0.2971, 0.6559], ["Al", 0.3546, 0.0262, 0.6669], ["N", 0.3103, 0.3517, 0.3925], ["Al", 0.1869, 0.1971, 0.4153], ["Al", 0.2969, 0.6314, 0.4106], ["O", 0.7198, 0.8132, 0.8258], ["Al", 0.3139, 0.4076, 0.4603], ["Al", 0.774, 0.4574, 0.805], ["Al", 0.8748, 0.6518, 0.4812], ["Al", 0.3681, 0.8298, 0.7782], ["N", 0.2697, 0.9207, 0.4972], ["Al", 0.0329, 0.0546, 0.7582], ["O", 0.2535, 0.6098, 0.8757], ["N", 0.5497, 0.762, 0.5065], ["N", 0.1009, 0.0803, 0.3676], ["Al", 0.8591, 0.1461, 0.7171], ["Al", 0.4402, 0.28, 0.4557], ["N", 0.476, 0.3617, 0.6006], ["O", 0.2208, 0.7044, 0.4409], ["Al", 0.9886, 0.7695, 0.2672], ["N", 0.0473, 0.002, 0.4815], ["O", 0.59, 0.0731, 0.7903], ["O", 0.6178, 0.0511, 0.3534], ["O", 0.6155, 0.6275, 0.4198], ["Al", 0.8789, 0.0587, 0.5744], ["Al", 0.2566, 0.5867, 0.7356], ["N", 0.4294, 0.3895, 0.5023], ["Al", 0.039, 0.8553, 0.671], ["O", 0.2883, 0.1474, 0.4453], ["Al", 0.4284, 0.2608, 0.5452], ["N", 0.7699, 0.5895, 0.8346], ["Al", 0.9414, 0.3209, 0.5169], ["N", 0.8872, 0.2578, 0.7663], ["Al", 0.8467, 0.5426, 0.6924], ["O", 0.8281, 0.3798, 0.6821], ["Al", 0.2084, 0.0288, 0.4925], ["Al", 0.8221, 0.9671, 0.8131], ["Al", 0.6645, 0.6534, 0.8259], ["O", 0.192, 0.0685, 0.7672], ["N", 0.9173, 0.0326, 0.2932], ["Al", 0.0995, 0.2798, 0.6179], ["N", 0.0952, 0.6789, 0.5839], ["N", 0.0781, 0.477, 0.5046], ["Al", 0.145, 0.8021, 0.3373], ["O", 0.3969, 0.3836, 0.3033], ["O", 0.7611, 0.1051, 0.5866], ["O", 0.7595, 0.5563, 0.3722], ["O", 0.3165, 0.9328, 0.7946], ["Al", 0.8096, 0.4374, 0.378], ["O", 0.6857, 0.0015, 0.4356], ["Al", 0.5212, 0.6818, 0.4458], ["O", 0.2927, 0.1294, 0.6467], ["Al", 0.302, 0.5154, 0.6309], ["Al", 0.6868, 0.3164, 0.4684], ["N", 0.5081, 0.1378, 0.6989], ["N", 0.499, 0.5944, 0.8591], ["O", 0.9852, 0.0077, 0.8227], ["Al", 0.0622, 0.5662, 0.456], ["N", 0.9812, 0.8179, 0.8968], ["O", 0.7625, 0.0614, 0.8454], ["Al", 0.5282, 0.1296, 0.3748], ["N", 0.4711, 0.7519, 0.3932], ["Al", 0.9347, 0.6729, 0.5879], ["Al", 0.3801, 0.6461, 0.5218], ["Al", 0.0073, 0.3967, 0.3668], ["N", 0.0155, 0.3492, 0.8535], ["O", 0.219, 0.6946, 0.7675], ["Al", 0.6423, 0.4149, 0.6152], ["N", 0.9117, 0.6972, 0.6543], ["Al", 0.4991, 0.5015, 0.5619], ["N", 0.6414, 0.6384, 0.5886], ["N", 0.2525, 0.3505, 0.6577], ["O", 0.0228, 0.6019, 0.8503], ["N", 0.5121, 0.2115, 0.4964], ["Al", 0.5934, 0.9831, 0.8417], ["O", 0.6461, 0.3784, 0.7601], ["Al", 0.082, 0.5175, 0.5707], ["N", 0.7851, 0.9179, 0.5336], ["N", 0.0654, 0.136, 0.5823], ["Al", 0.7298, 0.6624, 0.6471], ["N", 0.1371, 0.9219, 0.2933], ["Al", 0.3644, 0.0368, 0.8454], ["N", 0.8567, 0.0127, 0.7469], ["N", 0.3664, 0.9054, 0.6252], ["Al", 0.9799, 0.5452, 0.2832], ["Al", 0.0627, 0.9302, 0.8482], ["O", 0.1042, 0.2229, 0.7602], ["O", 0.9128, 0.8509, 0.3506], ["Al", 0.0303, 0.9785, 0.3116], ["O", 0.4426, 0.3303, 0.715], ["Al", 0.7685, 0.7182, 0.3799], ["O", 0.2731, 0.1253, 0.5473], ["O", 0.1199, 0.5616, 0.2657], ["O", 0.8994, 0.7452, 0.5379], ["N", 0.6834, 0.5044, 0.6736], ["Al", 0.4293, 0.8011, 0.662], ["O", 0.3545, 0.5841, 0.785], ["N", 0.9211, 0.5397, 0.7538], ["N", 0.7752, 0.2796, 0.512], ["Al", 0.6925, 0.9933, 0.6346], ["Al", 0.5912, 0.47, 0.7285], ["Al", 0.1708, 0.0709, 0.5995], ["Al", 0.8881, 0.8652, 0.5018], ["Al", 0.6643, 0.1528, 0.5542], ["N", 0.2295, 0.0574, 0.8645], ["Al", 0.8052, 0.8548, 0.2962], ["Al", 0.094, 0.5123, 0.8696], ["O", 0.5307, 0.3654, 0.4047], ["O", 0.3124, 0.3345, 0.8146], ["Al", 0.4182, 0.4878, 0.8049], ["Al", 0.9402, 0.4056, 0.7323], ["N", 0.4047, 0.1559, 0.3475], ["O", 0.955, 0.4787, 0.4101], ["N", 0.8662, 0.7752, 0.4415], ["O", 0.1628, 0.2686, 0.47], ["Al", 0.4494, 0.8822, 0.5715], ["N", 0.1952, 0.8821, 0.6941], ["O", 0.9284, 0.6147, 0.2357], ["O", 0.0017, 0.9556, 0.7015], ["O", 0.8854, 0.8189, 0.252], ["Al", 0.2629, 0.418, 0.337], ["O", 0.8273, 0.9752, 0.6367], ["O", 0.4623, 0.8773, 0.7232], ["Al", 0.0548, 0.3226, 0.7917], ["N", 0.7482, 0.489, 0.471], ["N", 0.1119, 0.4389, 0.7374], ["Al", 0.24, 0.0375, 0.3499], ["N", 0.5094, 0.054, 0.8768], ["Al", 0.4507, 0.0364, 0.4863], ["N", 0.3707, 0.5907, 0.3025], ["Al", 0.291, 0.1865, 0.8136], ["Al", 0.0135, 0.9092, 0.4114], ["Al", 0.1368, 0.3182, 0.7075], ["N", 0.6553, 0.2661, 0.6026], ["N", 0.3508, 0.5675, 0.4617], ["Al", 0.9306, 0.6887, 0.8538], ["Al", 0.0648, 0.1502, 0.511], ["Al", 0.64, 0.7783, 0.567], ["Al", 0.8454, 0.2494, 0.8334], ["O", 0.2615, 0.762, 0.3365], ["Al", 0.062, 0.6637, 0.7865], ["Al", 0.2328, 0.6175, 0.3111], ["O", 0.1525, 0.4418, 0.602], ["N", 0.1833, 0.5086, 0.3677], ["Al", 0.7565, 0.1507, 0.3931], ["O", 0.8933, 0.4211, 0.3239], ["Al", 0.5709, 0.0427, 0.7273], ["O", 0.5633, 0.5548, 0.7723], ["N", 0.159, 0.8947, 0.3939], ["Al", 0.6544, 0.5091, 0.4249], ["Al", 0.514, 0.6979, 0.3368], ["N", 0.054, 0.8078, 0.8006], ["Al", 0.8009, 0.3784, 0.568], ["Al", 0.0032, 0.1712, 0.3373], ["Al", 0.837, 0.9106, 0.6951], ["O", 0.9371, 0.3804, 0.5834], ["O", 0.7981, 0.5136, 0.5831], ["Al", 0.3946, 0.6619, 0.8461], ["O", 0.3197, 0.7422, 0.5416], ["Al", 0.6588, 0.9379, 0.4973], ["N", 0.5529, 0.0011, 0.5261], ["O", 0.1087, 0.9072, 0.6089], ["Al", 0.5421, 0.9255, 0.3978], ["O", 0.9999, 0.6786, 0.3176], ["O", 0.9947, 0.229, 0.6714], ["Al", 0.2704, 0.8701, 0.4299], ["N", 0.6913, 0.2654, 0.4018], ["N", 0.7053, 0.0971, 0.686], ["N", 0.5551, 0.847, 0.6124], ["Al", 0.5925, 0.2012, 0.8343], ["O", 0.9381, 0.1768, 0.5191], ["Al", 0.6856, 0.2321, 0.6654], ["O", 0.0315, 0.6773, 0.4848], ["O", 0.3862, 0.5533, 0.5723], ["H", 0.3963, 0.3564, 0.2699], ["H", 0.3915, 0.5739, 0.2678], ["H", 0.9162, 0.5981, 0.2006], ["H", 0.9226, 0.0658, 0.2581], ["H", 0.2311, 0.0833, 0.9005], ["H", 0.9123, 0.8215, 0.9159], ["H", 0.5144, 0.0623, 0.9142], ["H", 0.4901, 0.5561, 0.8933]]}, "structure_after_r2scan": {"lattice_angstrom": [[12.271, 0.0, 0.0], [-6.135, 10.627, 0.0], [0.0, 0.0, 26.969]], "sites_fractional": [["Mo", 0.0868, 0.6446, 0.0551], ["Te", 0.7351, 0.3072, 0.9862], ["Te", 0.7377, 0.3099, 0.1265], ["Mo", 0.2219, 0.9616, 0.0572], ["Te", 0.9005, 0.641, 0.9949], ["Te", 0.902, 0.6415, 0.1132], ["Mo", 0.0868, 0.1465, 0.0587], ["Te", 0.737, 0.8105, 0.9874], ["Te", 0.7389, 0.8093, 0.1274], ["Mo", 0.2216, 0.4619, 0.0561], ["Te", 0.9043, 0.1424, 0.9964], ["Te", 0.9042, 0.1459, 0.1188], ["Mo", 0.4027, 0.8241, 0.0577], ["Te", 0.0696, 0.4772, 0.9862], ["Te", 0.07, 0.4782, 0.1253], ["Mo", 0.4031, 0.3272, 0.0573], ["Te", 0.0728, 0.9818, 0.9887], ["Te", 0.0704, 0.9767, 0.127], ["Mo", 0.5874, 0.6435, 0.0573], ["Te", 0.2362, 0.3092, 0.9872], ["Te", 0.238, 0.3138, 0.1273], ["Mo", 0.7243, 0.9611, 0.0584], ["Te", 0.4055, 0.6442, 0.9964], ["Te", 0.4037, 0.6423, 0.1179], ["Mo", 0.5869, 0.143, 0.0574], ["Te", 0.2391, 0.8133, 0.9864], ["Te", 0.2347, 0.8085, 0.1266], ["Mo", 0.7177, 0.4565, 0.0562], ["Te", 0.4046, 0.1449, 0.9973], ["Te", 0.4041, 0.1442, 0.1181], ["Mo", 0.9042, 0.827, 0.0563], ["Te", 0.5691, 0.4763, 0.987], ["Te", 0.5707, 0.4762, 0.1268], ["Mo", 0.9027, 0.3253, 0.056], ["Te", 0.5726, 0.9729, 0.9898], ["Te", 0.5702, 0.9755, 0.1272], ["N", 0.7591, 0.3248, 0.843], ["Al", 0.192, 0.9208, 0.7607], ["O", 0.4743, 0.8303, 0.8292], ["Al", 0.1923, 0.7616, 0.5224], ["Al", 0.4318, 0.3139, 0.3554], ["N", 0.6883, 0.7493, 0.3287], ["O", 0.1422, 0.3035, 0.3087], ["N", 0.9376, 0.2314, 0.3774], ["N", 0.4541, 0.9912, 0.4205], ["Al", 0.5081, 0.2432, 0.7467], ["Al", 0.2054, 0.816, 0.6283], ["N", 0.339, 0.6414, 0.6753], ["N", 0.4537, 0.1939, 0.8099], ["O", 0.7341, 0.7606, 0.6924], ["Al", 0.3798, 0.3017, 0.6558], ["Al", 0.3653, 0.0302, 0.6675], ["N", 0.3251, 0.3562, 0.3925], ["Al", 0.2009, 0.2005, 0.4147], ["Al", 0.3114, 0.6367, 0.4099], ["O", 0.7284, 0.8166, 0.8261], ["Al", 0.3263, 0.4127, 0.4602], ["Al", 0.7846, 0.4615, 0.8056], ["Al", 0.8887, 0.6571, 0.4806], ["Al", 0.3786, 0.8341, 0.7791], ["N", 0.2826, 0.9252, 0.4971], ["Al", 0.0421, 0.0577, 0.7589], ["O", 0.261, 0.6121, 0.8786], ["N", 0.5628, 0.7678, 0.5067], ["N", 0.1147, 0.0837, 0.3666], ["Al", 0.8708, 0.1509, 0.7174], ["Al", 0.4524, 0.2857, 0.4555], ["N", 0.4881, 0.366, 0.6006], ["O", 0.2338, 0.7089, 0.4394], ["Al", 0.0128, 0.7793, 0.265], ["N", 0.0607, 0.0076, 0.4811], ["O", 0.5998, 0.0774, 0.7909], ["O", 0.6316, 0.0565, 0.3532], ["O", 0.6293, 0.6332, 0.4192], ["Al", 0.8916, 0.063, 0.5744], ["Al", 0.2677, 0.5912, 0.7367], ["N", 0.4407, 0.3936, 0.5026], ["Al", 0.0504, 0.8599, 0.6712], ["O", 0.3012, 0.1514, 0.4454], ["Al", 0.4409, 0.2651, 0.5449], ["N", 0.7803, 0.5943, 0.8345], ["Al", 0.9538, 0.3258, 0.5162], ["N", 0.8982, 0.2625, 0.7668], ["Al", 0.8577, 0.5466, 0.6929], ["O", 0.8397, 0.3846, 0.6826], ["Al", 0.2212, 0.0337, 0.4924], ["Al", 0.8307, 0.9704, 0.8137], ["Al", 0.6737, 0.6571, 0.8268], ["O", 0.2011, 0.0715, 0.7683], ["N", 0.9303, 0.0392, 0.2934], ["Al", 0.1108, 0.2848, 0.618], ["N", 0.107, 0.6834, 0.5841], ["N", 0.0907, 0.4818, 0.5042], ["Al", 0.1638, 0.8081, 0.3363], ["O", 0.4101, 0.3855, 0.3029], ["O", 0.7734, 0.1085, 0.5864], ["O", 0.7743, 0.5612, 0.3718], ["O", 0.3273, 0.9378, 0.7949], ["Al", 0.824, 0.4423, 0.3764], ["O", 0.7, 0.0076, 0.4358], ["Al", 0.5356, 0.6879, 0.4459], ["O", 0.304, 0.1337, 0.647], ["Al", 0.3139, 0.5201, 0.6313], ["Al", 0.6999, 0.3222, 0.4681], ["N", 0.5189, 0.1422, 0.6992], ["N", 0.5085, 0.5997, 0.861], ["O", 0.9935, 0.0104, 0.8233], ["Al", 0.0759, 0.571, 0.4552], ["N", 0.9855, 0.8204, 0.898], ["O", 0.7712, 0.0648, 0.8461], ["Al", 0.5419, 0.1347, 0.3746], ["N", 0.4859, 0.7571, 0.3929], ["Al", 0.9459, 0.6772, 0.588], ["Al", 0.3929, 0.6509, 0.5216], ["Al", 0.0219, 0.4027, 0.3654], ["N", 0.0256, 0.3519, 0.8541], ["O", 0.2293, 0.699, 0.7684], ["Al", 0.6541, 0.4191, 0.6157], ["N", 0.923, 0.7013, 0.6545], ["Al", 0.511, 0.5062, 0.5619], ["N", 0.6538, 0.6424, 0.5886], ["N", 0.2637, 0.3548, 0.6576], ["O", 0.0316, 0.6049, 0.8516], ["N", 0.5251, 0.2172, 0.4959], ["Al", 0.6023, 0.9886, 0.843], ["O", 0.6562, 0.3826, 0.7606], ["Al", 0.0941, 0.522, 0.5704], ["N", 0.7987, 0.9221, 0.5334], ["N", 0.078, 0.1411, 0.5823], ["Al", 0.7409, 0.6663, 0.6472], ["N", 0.1554, 0.9286, 0.2928], ["Al", 0.3736, 0.042, 0.8457], ["N", 0.8662, 0.016, 0.7474], ["N", 0.3783, 0.9098, 0.6256], ["Al", 0.9976, 0.5521, 0.2805], ["Al", 0.0714, 0.9339, 0.8494], ["O", 0.1133, 0.226, 0.7602], ["O", 0.927, 0.8575, 0.35], ["Al", 0.0434, 0.9817, 0.3084], ["O", 0.4535, 0.3359, 0.7149], ["Al", 0.784, 0.7232, 0.379], ["O", 0.286, 0.1291, 0.5475], ["O", 0.1358, 0.5619, 0.2645], ["O", 0.9129, 0.75, 0.5374], ["N", 0.6946, 0.5085, 0.6741], ["Al", 0.441, 0.8053, 0.6627], ["O", 0.3641, 0.5898, 0.7868], ["N", 0.9324, 0.5444, 0.7544], ["N", 0.7873, 0.284, 0.5119], ["Al", 0.7048, 0.998, 0.6349], ["Al", 0.602, 0.4755, 0.7293], ["Al", 0.1829, 0.0752, 0.5996], ["Al", 0.9019, 0.8703, 0.5011], ["Al", 0.6774, 0.1573, 0.5546], ["N", 0.2385, 0.062, 0.8657], ["Al", 0.8207, 0.8611, 0.2965], ["Al", 0.1011, 0.5139, 0.8723], ["O", 0.5449, 0.3707, 0.4047], ["O", 0.3218, 0.3395, 0.816], ["Al", 0.428, 0.4932, 0.8065], ["Al", 0.952, 0.4102, 0.733], ["N", 0.4185, 0.1605, 0.3471], ["O", 0.969, 0.4841, 0.4089], ["N", 0.8815, 0.7811, 0.4405], ["O", 0.1757, 0.2726, 0.4691], ["Al", 0.4613, 0.8865, 0.5717], ["N", 0.2061, 0.8861, 0.6946], ["O", 0.9589, 0.6309, 0.2315], ["O", 0.0121, 0.9591, 0.702], ["O", 0.9121, 0.8344, 0.2536], ["Al", 0.2777, 0.4217, 0.3367], ["O", 0.8392, 0.9792, 0.6369], ["O", 0.4723, 0.8817, 0.7239], ["Al", 0.0657, 0.3266, 0.7924], ["N", 0.7604, 0.4946, 0.4712], ["N", 0.1232, 0.4429, 0.738], ["Al", 0.2534, 0.0423, 0.3485], ["N", 0.519, 0.0619, 0.8771], ["Al", 0.464, 0.0421, 0.4862], ["N", 0.3872, 0.5938, 0.3024], ["Al", 0.3002, 0.1914, 0.8144], ["Al", 0.0282, 0.9152, 0.4096], ["Al", 0.1487, 0.3228, 0.7078], ["N", 0.6677, 0.2703, 0.6026], ["N", 0.3652, 0.5735, 0.4612], ["Al", 0.9406, 0.6921, 0.8547], ["Al", 0.0778, 0.1556, 0.5107], ["Al", 0.6533, 0.7832, 0.5673], ["Al", 0.8555, 0.253, 0.8339], ["O", 0.2793, 0.7673, 0.3338], ["Al", 0.0729, 0.6669, 0.788], ["Al", 0.249, 0.6214, 0.3098], ["O", 0.1647, 0.4474, 0.6025], ["N", 0.1983, 0.5135, 0.3668], ["Al", 0.7713, 0.157, 0.3923], ["O", 0.9085, 0.4287, 0.3219], ["Al", 0.5814, 0.0467, 0.7278], ["O", 0.5723, 0.5586, 0.7735], ["N", 0.1738, 0.8992, 0.3928], ["Al", 0.6683, 0.5146, 0.4245], ["Al", 0.5298, 0.7017, 0.3371], ["N", 0.0656, 0.8115, 0.8025], ["Al", 0.8133, 0.3829, 0.568], ["Al", 0.0185, 0.1761, 0.3371], ["Al", 0.8475, 0.9139, 0.6956], ["O", 0.9495, 0.3846, 0.5826], ["O", 0.8104, 0.5177, 0.5837], ["Al", 0.4022, 0.6659, 0.8485], ["O", 0.3319, 0.7469, 0.5413], ["Al", 0.6725, 0.9437, 0.4976], ["N", 0.565, 0.006, 0.5263], ["O", 0.1207, 0.9116, 0.6092], ["Al", 0.5561, 0.9309, 0.3976], ["O", 0.0195, 0.6854, 0.3153], ["O", 0.0067, 0.2342, 0.6716], ["Al", 0.2837, 0.875, 0.4299], ["N", 0.7059, 0.2714, 0.4012], ["N", 0.7162, 0.1015, 0.6862], ["N", 0.5671, 0.8515, 0.6126], ["Al", 0.602, 0.2063, 0.8335], ["O", 0.9512, 0.182, 0.5191], ["Al", 0.6968, 0.2371, 0.6659], ["O", 0.0454, 0.6819, 0.4844], ["O", 0.398, 0.558, 0.5724], ["H", 0.4107, 0.3602, 0.2692], ["H", 0.4114, 0.5773, 0.2683], ["H", 0.931, 0.6144, 0.1972], ["H", 0.9318, 0.0728, 0.2587], ["H", 0.2433, 0.0896, 0.9016], ["H", 0.9101, 0.8202, 0.9135], ["H", 0.5247, 0.0752, 0.9143], ["H", 0.5, 0.5612, 0.8951]]}, "definitions": "The barrier for holes is the channel's valence edge less the insulator's, and that for electrons is the insulator's conduction edge less the channel's. By our own rule, the glass's valence edge passes over one filled level for every 20 anions, which in oxides usually puts it 0.2 to 0.7 eV under the highest, and with nitrogen can put it further. Its conduction edge passes over up to as many empty levels that are spread over fewer than ten atoms.", "run_times": ["r²SCAN and HSE06 on the channel in our DFT code, 2 runs (3 to 12 atoms): 17 to 235 s each on 16 vCPUs (AMD EPYC, Intel Xeon).", "melt, quench and vibrations of the glass with PET-MAD, 6 runs (132 atoms): 2,852 to 2,933 s each on 4 vCPUs (AMD EPYC).", "r²SCAN relaxation of the glass in our DFT code, 6 runs (132 atoms): 133 to 817 s each on 16 vCPUs (AMD EPYC, Intel Xeon).", "levels of the glass in our DFT code, once with HSE06 and twice with dielectric-dependent PBE0, 6 runs (132 atoms): 118 to 254 s each on 16 vCPUs (AMD EPYC, Intel Xeon).", "melt and quench of the film with PET-MAD, 16 runs (196 atoms): 1,277 to 6,641 s each on 4 vCPUs (AMD EPYC, Intel Xeon).", "relaxation of the sheet on the film with PET-MAD and D3, 16 runs (232 atoms): 444 to 1,303 s each on 4 vCPUs (AMD EPYC).", "r²SCAN+rVV10 relaxation of the stack in our DFT code, 16 runs (232 atoms): 84 to 193 s each on 16 vCPUs (AMD EPYC, Intel Xeon)."]}